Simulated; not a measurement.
{"formula": "CsCrSnS4", "space_group": "Pm", "property": "orbital make-up of the electronic states", "method": {"name": "r²SCAN+rVV10, with Löwdin's projections of the states", "program": "our DFT code", "known_error": "In our tests on 61 crystals, our DFT code and VASP agreed within 0.05 eV on a centre and 1 point on a share nine times in ten, but another choice of orbitals often changes a share by 10 to 60% of itself, and typically moves a centre by 0.1 eV, or by 0.3 for an early metal's d and 0.7 for a metal's p."}, "notes": ["Our DFT code projects the states on free atoms' orbitals, made orthogonal by Löwdin's method, and our own script averages over energy, so counts and shares are approximate.", "A shell's centre is the mean energy of the middle 80% of its filled states, over all its element's atoms, and its marks are the means around their 10% and 90% points. Its count includes its share of the bonds, so a formally empty shell has one too.", "Energies are from the valence-band top, and states are counted down to −17 eV. A shell may have gaps between its marks, so its centre is a mean and needn't be a level. Weight in a distant band can pull a mark far out, and the centre too.", "The shares of the highest filled and the lowest empty state are means over any states that are degenerate with them. Those within 0.3 eV can differ, since a flatter band nearby can outweigh that state.", "The rest of the states lies in shells that aren't named, such as most elements' outer s, or in no orbital, as between the atoms. Most metals' empty p shells aren't projected on, so their neighbours' counts and shares take in part of that weight.", "The empty d shell of Cs isn't projected on, so the other atoms' shares take in part of that weight.", "These states are calculated without spin–orbit coupling, which would split Cs 5p and Sn 5p.", "The remaining notes are on the crystal's structure and ground state.", "Without a U, the gap in r²SCAN+rVV10 of a compound with moments on an open d shell can be several times too narrow.", "r²SCAN+rVV10 can choose the wrong magnetic order, or give one to a crystal that really has none."], "values": {"filled_shells": {"Cs 5p": {"electrons_per_atom": 6.0, "centre_eV": -8.13, "lower_mark_eV": -8.8, "upper_mark_eV": -7.6}, "Cr 3d": {"electrons_per_atom": 4.6, "centre_eV": -1.64, "lower_mark_eV": -4.6, "upper_mark_eV": -0.4}, "Sn 5s": {"electrons_per_atom": 1.2, "centre_eV": -7.67, "lower_mark_eV": -13.4, "upper_mark_eV": -4.4}, "Sn 5p": {"electrons_per_atom": 2.0, "centre_eV": null, "lower_mark_eV": null, "upper_mark_eV": -1.9}, "S 3p": {"electrons_per_atom": 4.7, "centre_eV": -2.1, "lower_mark_eV": -4.6, "upper_mark_eV": -0.4}}, "shares_within_0.3_eV_of_the_valence_band_top_percent": {"S 3p": 74, "Cr 3d": 22, "Sn 5p": 1, "the rest": 3}, "shares_within_0.3_eV_of_the_conduction_band_bottom_percent": {"S 3p": 39, "Sn 5s": 30, "Cr 3d": 20, "Sn 5p": 2, "the rest": 9}, "shares_of_the_highest_filled_state_percent": {"S 3p": 74, "Cr 3d": 24, "Sn 5p": 1, "the rest": 2}, "shares_of_the_lowest_empty_state_percent": {"S 3p": 39, "Sn 5s": 30, "Cr 3d": 19, "Sn 5p": 1, "the rest": 11}}, "structure": {"cell": {"a": 6.187, "b": 3.676, "c": 8.484, "beta": 104.72}, "sites": [["Cs", "1a", 0, 0, 0], ["Cr", "1a", 0.1292, 0, 0.5045], ["Sn", "1b", 0.6297, 0.5, 0.5033], ["S", "1a", 0.5097, 0, 0.6763], ["S", "1a", 0.7479, 0, 0.331], ["S", "1b", 0.0345, 0.5, 0.6648], ["S", "1b", 0.226, 0.5, 0.344]], "relaxed_in": "r²SCAN+rVV10", "starting_structure": "a calculated one, made by putting other elements into a structure from the Materials Project or the Crystallography Open Database and relaxing it with the learned potential PET-OMat"}, "ground_state": {"method": "r²SCAN+rVV10", "program": "our DFT code", "energy_above_hull_meV_per_atom": 0, "magnetic_order": "antiferromagnetic"}, "notes_on_the_results": {"notes": ["Part of Sn 5p lies far down, among the s bands, which pull its lower mark down to −12.5 eV, and can pull its centre too, which comes out at −6.01 eV, so neither is given as a value.", "The highest energy at which Cs 5p holds most of the states is −7.34 eV, and the next band begins 0.10 eV above that."]}, "run_times": {"this_property": ["Our DFT code, r²SCAN+rVV10 single point with density of states (14 atoms, 63 k-points, 525-point k-mesh for the density of states, spin-polarised): 2.5 min on 16 vCPUs (Intel Xeon)."]}}